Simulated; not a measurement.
{"formula": "FeGeOS", "space_group": "P2_12_12_1", "property": "magnetic ground state among collinear orders", "method": {"name": "r²SCAN", "program": "dft", "known_error": "On insulators without a U in our tests, it told rightly whether a magnet has a net moment or is an antiferromagnet in 124 of 135, missed measured ordered moments by 0.4 μB on average, and gave an order to 9 of 22 that really have none. Its competing phases and elements may have used any of our builds. Put on one zero, their energies agreed within 0.13 meV per atom in nine of ten, but about one magnetic run in fifty ended in another state."}, "notes": ["The moments are spins alone, and a site's is that within a sphere whose radius is about 0.4 of its atom's shortest bond."], "caution": "Some of these results are doubtful; see the notes after them.", "values": {"magnetic_order": "antiferromagnetic", "kind_of_order_is_decided_in_this_method": true, "net_moment_μB_per_formula_unit": 0.0, "site_moments_μB": {"Fe": [3.11, -3.11], "O": [0.06, -0.06], "S": [0.03, -0.03]}, "list_of_orders": [{"order": "the ground state's order (spins opposed in half of the Fe–Fe pairs at 3.51 Å, all at 4.35 Å, half at 4.83 Å, all at 5.11 Å and all at 6.68 Å)", "energy_meV_per_magnetic_atom": -83}, {"order": "spins opposed in half of the Fe–Fe pairs at 3.51 Å, half at 4.35 Å, all at 4.83 Å, all at 5.11 Å and half at 6.68 Å", "energy_meV_per_magnetic_atom": -83}, {"order": "spins opposed in half of the Fe–Fe pairs at 3.51 Å, all at 4.35 Å, half at 4.83 Å, all at 5.11 Å and none at 6.68 Å", "energy_meV_per_magnetic_atom": -82}, {"order": "spins opposed in half of the Fe–Fe pairs at 3.51 Å, half at 4.35 Å, half at 4.83 Å, all at 5.11 Å and half at 6.68 Å", "energy_meV_per_magnetic_atom": -81}, {"order": "parallel spins", "energy_meV_per_magnetic_atom": 0}]}, "structure": {"cell": {"a": 5.087, "b": 6.927, "c": 8.113}, "sites": [["Fe", "4a", 0.06, 0.1192, 0.087], ["Ge", "4a", 0.0638, 0.1459, 0.3938], ["O", "4a", 0.1136, 0.8504, 0.0098], ["S", "4a", 0.0787, 0.4018, 0.9313]], "relaxed_in": "r²SCAN", "starting_structure": "a calculated one from the Open Quantum Materials Database"}, "ground_state": {"method": "r²SCAN", "program": "dft", "energy_above_hull_meV_per_atom": 167}, "notes_on_the_results": {"notes": ["By their coarse meshes of k-points, the list's energies can be several meV off.", "Spins are opposed in half of the Fe–Fe pairs at 3.43 Å and in all at 4.40 Å. The pairs that S bridges at over 140° are Fe–S–Fe at 5.09 Å (171°), all opposed.", "This is the lowest state found from 14 collinear starts. The list's distances and energies, per Fe, are from rougher runs with fewer k-points, on the structure relaxed from parallel spins. With the two compared states relaxed and with the full k-points, this state lies 92 meV per Fe below parallel spins. The list leaves out further states, from −80 up.", "In its magnetic order, a distortion shifts atoms by up to 0.02 Å, which is averaged out in the structure that is given.", "Without a U, the gap in r²SCAN of a compound with moments on an open d shell can be several times too narrow."]}}